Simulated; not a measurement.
{"formula": "ZrO2", "space_group": "P2_1/c", "property": "the elastic constants, and the bulk, shear and Young's moduli", "method": {"name": "small strains, starting from the crystal as relaxed in r²SCAN", "program": "VASP 6.6.1", "run_in": "r²SCAN", "as_run": ["VASP strained the relaxed crystal, in r²SCAN."], "by_quantity": ["bulk modulus: r²SCAN, Hill's mean"], "in_general": "The cell is strained slightly along each independent direction, its atoms are relaxed, and the elastic constants are read from the stresses, in the ground state's own method and magnetic order. The moduli are Hill's means for a dense polycrystal at 0 K. They say how a perfect crystal gives at first, and nothing of when it yields or breaks. Our DFT code, VASP or ABINIT gives the forces and stresses, and our own scripts fit the constants to them. Outside our DFT code they also relax the atoms, and they correct VASP's stress for its cutoff."}, "notes": ["VASP strained the relaxed crystal, in r²SCAN."], "values": {"bulk_modulus_in_GPa": 189, "shear_modulus_in_GPa": 91, "Young's_modulus_in_GPa": 236}, "structure": {"cell": {"a": 5.154, "b": 5.226, "c": 5.331, "beta": 99.41}, "sites": [["Zr", "4e", 0.2239, 0.042, 0.2903], ["O", "4e", 0.0503, 0.7427, 0.5221], ["O", "4e", 0.4311, 0.1671, 0.6554]], "relaxed_in": "r²SCAN", "starting_structure": "a measured one from the Crystallography Open Database"}, "notes_on_the_results": {"notes": ["Elastic constants in GPa (atoms relaxed under strains of about 1%, x along a and y in the plane of a and b): C₁₁ = 319, C₁₂ = 176, C₁₃ = 87.7, C₂₂ = 397, C₂₃ = 166, C₃₃ = 249, C₄₄ = 86.4, C₅₅ = 88.5, C₆₆ = 130, C₁₅ = 47.8, C₂₅ = −5.8, C₃₅ = 10.1, C₄₆ = −9.5.", "A polycrystal, by Hill's mean: bulk modulus 189 GPa, shear modulus 91.4 GPa, Young's modulus 236 GPa, Poisson's ratio 0.29."]}, "run_times": {"this_calculation": ["The learned potential PET-OMat, finite-difference Hessian to precondition DFT's relaxation, 9 runs (12 atoms): 13 to 14 s each on 4 vCPUs (AMD EPYC), summing to 2.0 min.", "VASP, r²SCAN relaxation in a fixed cell for the elastic constants, 9 runs (12 atoms, 126 k-points): from 2.9 min (4 steps) to 8.8 min (5 steps) on 16 vCPUs, summing to 48 min.", "Together these used 13 vCPU-hours."]}}